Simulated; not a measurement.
{"formula": "Ti5GaSb2", "space_group": "I4/mcm", "property": "Raman spectrum", "method": {"name": "harmonic modes at Γ, from force constants by perturbation theory in r²SCAN", "program": "The DFT code, with our own scripts for the modes and their symmetries", "known_error": "In our tests on 8 metals, half of 23 measured Raman lines were met within 2.1%, but three were 13 to 15% off."}, "notes": ["Only a few kinds of bond are examined in naming a mode's motion, so it may also stretch others.", "The lines' areas aren't calculated.", "The k-points can move a metal's low modes far: in our tests a denser mesh raised one by half in one metal, and made a large imaginary one real in another.", "The values leave out spin–orbit coupling."], "caution": "Some of these results are doubtful; see the notes after them.", "values": {"lines_allowed_by_symmetry": 15, "strongest_line_cm-1": null, "strongest_line_percent_of_area": null, "strongest_line_efficiency_1e-9_per_cm_per_sr": null, "total_efficiency_1e-9_per_cm_per_sr": null, "lines": [{"frequency_cm-1": 92, "symmetry": "Eg", "kinetic_energy_and_motion": "Sb 76%, Ti 22%"}, {"frequency_cm-1": 92, "symmetry": "B1g", "kinetic_energy_and_motion": "Sb 75%, Ti 25%"}, {"frequency_cm-1": 148, "symmetry": "A1g", "kinetic_energy_and_motion": "Sb 75%, Ti 25%"}, {"frequency_cm-1": 158, "symmetry": "Eg", "kinetic_energy_and_motion": "Ga 63%, Ti 27%"}, {"frequency_cm-1": 167, "symmetry": "B2g", "kinetic_energy_and_motion": "Sb 87%"}, {"frequency_cm-1": 170, "symmetry": "Eg", "kinetic_energy_and_motion": "Ti 96%; stretches Ti–Sb"}, {"frequency_cm-1": 200, "symmetry": "B2g", "kinetic_energy_and_motion": "Ti 100%"}, {"frequency_cm-1": 205, "symmetry": "B1g", "kinetic_energy_and_motion": "Ti 97%"}, {"frequency_cm-1": 208, "symmetry": "A1g", "kinetic_energy_and_motion": "Ti 98%"}, {"frequency_cm-1": 232, "symmetry": "Eg", "kinetic_energy_and_motion": "Ti 62%, Ga 34%"}, {"frequency_cm-1": 261, "symmetry": "Eg", "kinetic_energy_and_motion": "Ti 94%; stretches Ti–Sb"}, {"frequency_cm-1": 267, "symmetry": "B2g", "kinetic_energy_and_motion": "Ti 93%; stretches Ti–Sb"}, {"frequency_cm-1": 282, "symmetry": "A1g", "kinetic_energy_and_motion": "Ti 77%, Sb 23%; stretches Ti–Sb"}, {"frequency_cm-1": 293, "symmetry": "B1g", "kinetic_energy_and_motion": "Ti 77%, Sb 23%; stretches Ti–Sb"}, {"frequency_cm-1": 339, "symmetry": "B2g", "kinetic_energy_and_motion": "Ti 95%"}], "optical_modes_by_where_symmetry_allows_them": {"Raman": "3A1g + 3B1g + 4B2g + 5Eg", "infrared": "3A2u + 7Eu", "neither Raman nor infrared": "A1u + 4A2g + 2B1u + B2u"}}, "structure": {"cell": {"a": 10.426, "c": 5.185}, "sites": [["Ti", "4b", 0, 0.5, 0.25], ["Ti", "16k", 0.0746, 0.2165, 0], ["Ga", "4a", 0, 0, 0.25], ["Sb", "8h", 0.1638, 0.6638, 0]], "relaxed_in": "r²SCAN", "starting_structure": "a calculated one from the Materials Cloud three-dimensional crystals database, as copied in the data set Massive Atomic Diversity"}, "ground_state": {"method": "r²SCAN", "program": "dft", "energy_above_hull_meV_per_atom": 0, "magnetic_order": "none"}, "notes_on_the_results": {"notes": ["In r²SCAN the crystal has no gap, so any laser would be in resonance.", "A separate calculation of its harmonic spectrum, by frozen waves, found no imaginary mode at its own wavevectors."]}, "run_times": {"this_property": ["r²SCAN DFPT Γ-point phonons with their ground state (16 atoms, 320 k-points): 45 min on 16 vCPUs (AMD EPYC)."]}}